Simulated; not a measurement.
{"formula": "Li2Fe2O(PO4)2F", "space_group": "P1", "property": "effective masses", "method": {"name": "r²SCAN+U without spin–orbit coupling or phonons, as the bare bands' conductivity masses, averaged over each edge's carriers at 300 K", "program": "The DFT code and BoltzTraP2 26.3.1"}, "notes": ["A carrier's mass is the harmonic mean over directions.", "The distance to the next band is the least at one k-point, among the states within 0.1 eV of the edge.", "The moments are held in their order, which a real crystal may have lost at 300 K. Another order, even of nearly the same energy, can halve or double a heavy mass.", "These masses can depend strongly on the U, and with the same U two codes differed by a quarter in one of our tests. Real carriers in such a crystal may hop as small polarons, which are left out.", "The remaining notes are on the crystal's structure and ground state.", "In our tests on oxides, the gap in r²SCAN with a U missed measured ones by 0.5 eV on average, and was about as often too wide as too narrow.", "r²SCAN+U can choose the wrong magnetic order, or give one to a crystal that really has none."], "caution": "Some of these results are doubtful; see the notes after them.", "structure": {"cell": {"a": 5.169, "b": 5.288, "c": 7.08, "alpha": 107.21, "beta": 107.63, "gamma": 98.03}, "sites": [["Li", "1a", 0, 0, 0], ["Li", "1a", 0.4719, 0.7536, 0.5269], ["Fe", "1a", 0.7429, 0.3869, 0.3179], ["Fe", "1a", 0.7424, 0.3902, 0.7986], ["P", "1a", 0.0718, 0.0232, 0.5647], ["P", "1a", 0.4256, 0.7531, 0.054], ["O", "1a", 0.0598, 0.7194, 0.4557], ["O", "1a", 0.1238, 0.6225, 0.8964], ["O", "1a", 0.3785, 0.1438, 0.7156], ["O", "1a", 0.4268, 0.0578, 0.1456], ["O", "1a", 0.4979, 0.6323, 0.23], ["O", "1a", 0.6362, 0.7232, 0.9384], ["O", "1a", 0.641, 0.4462, 0.5391], ["O", "1a", 0.8748, 0.0467, 0.6924], ["O", "1a", 0.9923, 0.1579, 0.3988], ["F", "1a", 0.8568, 0.3177, 0.0723]], "relaxed_in": "r²SCAN+U (U = 2.5 eV on Fe)", "starting_structure": "a calculated one from the Materials Project"}, "values": {"electron_mass_mₑ": 21, "electron_masses_by_direction_mₑ": {"at 11° from [110]": 11, "at 14° from the normal to the ab plane": 40, "at 9° from [1−10]": 46}, "electron_density_of_states_mass_mₑ": 14, "effective_density_of_conduction_states_at_300_K_per_cm3": 1.3e+21, "distance_to_the_next_conduction_band_of_its_spin_eV": 1.5, "hole_mass_mₑ": 9.0, "hole_masses_by_direction_mₑ": {"at 9° from b": 7.0, "at 23° from the normal to the bc plane": 8.1, "at 8° from [10−1]": 16}, "hole_density_of_states_mass_mₑ": 8.3, "effective_density_of_valence_states_at_300_K_per_cm3": 6e+20, "distance_to_the_next_valence_band_of_its_spin_eV": 0.05}, "ground_state": {"method": "r²SCAN+U", "program": "dft", "energy_above_hull_meV_per_atom": 56, "magnetic_order": "antiferromagnetic"}, "notes_on_the_results": {"notes": ["The gap of these bands, 0.72 eV, is well under HSE06's, 1.80, but HSE06 can overstate the gaps of such compounds, so either may be the nearer.", "The magnetic cell is twice as large as the crystal's primitive cell. That folds the bands, so the next band can be the same one, brought from another wavevector.", "The remaining notes are on the crystal's structure and ground state.", "The crystal's relaxation moved far from the starting structure."], "on_the_method": {"known_error": "We have no test on magnets or on bands as narrow as its electrons' and holes', whose masses depend strongly on the functional and the U, and whose real carriers often hop as small polarons."}}, "run_times": {"this_property": ["r²SCAN+U single point with band energies, 5 runs (32 atoms, 120 k-points, spin-polarised): from 79 s (bands at 2 k-points) to 7.8 min (bands at 320 k-points) on 16 vCPUs (Intel Xeon), summing to 19 min.", "BoltzTraP2, band interpolation and Boltzmann transport (32 atoms, 12 bands, 342 irreducible k-points): 6 s on 4 vCPUs (Intel Xeon).", "Together these used 5.2 vCPU-hours."]}}